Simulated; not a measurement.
{"formula": "SrCr5Se8", "space_group": "Cm", "property": "band gap", "method": {"name": "HSE06, without phonons or spin–orbit coupling", "program": "dft", "known_error": "In our tests HSE06 and r²SCAN disagreed on which magnets are half-metals, as on Co₂MnSi and Co₂FeSi, and we have no test of one spin's gap against measurement."}, "notes": ["HSE06 exaggerates a metal's splitting of the spins, and can make a half-metal of one that really has no such gap, or no moments.", "The calculation keeps the crystal's symmetry, so it could miss a gap that needs orbitals or charges to order, or atoms to pair.", "The remaining notes are on the crystal's structure and ground state.", "Without a U, r²SCAN can turn an insulating sulfide or selenide with moments into a metal, as r²SCAN did GaV₄S₈ in our tests, though most such metals had no gap in HSE06 either.", "r²SCAN can give a metal moments that are too large, or that the real one lacks, and can choose the wrong order.", "r²SCAN's large moments on Cr made several metals' volumes over 5% too large in our tests."], "values": {"band_gap_eV": 0.0, "gap_of_one_spin_eV": 1.93}, "structure": {"cell": {"a": 19.244, "b": 3.746, "c": 8.815, "beta": 107.01}, "sites": [["Sr", "2a", 0, 0, 0], ["Cr", "2a", 0.1212, 0, 0.4781], ["Cr", "2a", 0.1715, 0, 0.8477], ["Cr", "2a", 0.4653, 0, 0.5169], ["Cr", "2a", 0.7628, 0, 0.1884], ["Cr", "2a", 0.812, 0, 0.5618], ["Se", "2a", 0.0411, 0, 0.669], ["Se", "2a", 0.2324, 0, 0.3736], ["Se", "2a", 0.2958, 0, 0.0332], ["Se", "2a", 0.3917, 0, 0.7228], ["Se", "2a", 0.5402, 0, 0.3154], ["Se", "2a", 0.635, 0, 0.0078], ["Se", "2a", 0.7014, 0, 0.6714], ["Se", "2a", 0.8884, 0, 0.373]], "relaxed_in": "r²SCAN", "starting_structure": "a calculated one from the Alexandria database"}, "ground_state": {"method": "r²SCAN", "program": "dft", "energy_above_hull_meV_per_atom": 46, "band_gap_eV": 0.0, "magnetic_order": "ferromagnetic"}, "notes_on_the_results": {"notes": ["It is a half-metal in HSE06: the minority spin has a gap of 1.93 eV, with the Fermi level about 1.2 eV above the gap's lower edge.", "In r²SCAN it is a half-metal too.", "The remaining notes are on the crystal's structure and ground state.", "The ground state's Fermi level lies about 0.2 eV above a gap of about 0.3 eV, with 1 electron between them for every 14 atoms."]}, "run_times": {"this_property": ["HSE06 single point with band energies (14 atoms, 60 k-points, bands at 12 k-points, spin-polarised): 1.8 min on 16 vCPUs (AMD EPYC).", "HSE06 single point with band energies (14 atoms, 60 k-points, bands at 12 k-points, spin-polarised): 4.7 min on 32 vCPUs (Intel Xeon).", "PBEsol+U single point, 6 runs (14 atoms, 10 k-points, spin-polarised): 13 to 21 s each on 4 vCPUs (Intel Xeon), summing to 1.8 min.", "PBEsol+U search for the lowest filling of the orbitals (14 atoms, 10 k-points, spin-polarised, light settings): 3.8 min on 4 vCPUs (Intel Xeon).", "Together these used 3.4 vCPU-hours."]}}